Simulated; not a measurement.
{"formula": "Sr3GaSb", "space_group": "C2/m", "property": "plasma frequency and Fermi velocity", "method": {"name": "r²SCAN+rVV10", "program": "The DFT code and BoltzTraP2 26.3.1", "known_error": "In our tests on 28 metals, its plasma frequencies missed the measured ones by 13% in the median and were mostly too high, most of all in the magnets Fe and FeSn, at 1.7 and 2.6 times the measured."}, "notes": ["BoltzTraP2 interpolated the bands from 637 irreducible k-points. The sums over the Fermi surface are at 300 K, without spin–orbit coupling. The plasma frequency is Drude's, unscreened. All electrons are taken to have one mean free path λ, which isn't calculated. Correlations that make electrons heavier are left out.", "These are the figures of the magnetic order that is given, and can change much with that order."], "caution": "Some of these results are doubtful; see the notes after them.", "structure": {"cell": {"a": 17.411, "b": 4.493, "c": 9.247, "beta": 95.12}, "sites": [["Sr", "4i", 0.0498, 0, 0.172], ["Sr", "4i", 0.2407, 0, 0.8148], ["Sr", "4i", 0.3929, 0, 0.4328], ["Ga", "4i", 0.2125, 0, 0.4406], ["Sb", "4i", 0.3914, 0, 0.0754]], "relaxed_in": "r²SCAN+rVV10", "starting_structure": "a calculated one from the Alexandria database"}, "values": {"plasma_frequency_eV": 0.9, "rms_fermi_velocity_1e5_m_per_s": 2.22, "resistivity_times_mean_free_path_1e-16_ohm_m2": 149, "lowest_plasma_frequency_eV": 0.27, "highest_plasma_frequency_eV": 1.3, "resistivity_times_mean_free_path_along_best_axis_1e-16_ohm_m2": 88.7, "resistivity_times_mean_free_path_along_worst_axis_1e-16_ohm_m2": null}, "ground_state": {"method": "r²SCAN+rVV10", "program": "dft", "energy_above_hull_meV_per_atom": null, "magnetic_order": "antiferromagnetic", "kind_of_order_is_decided_in_this_method": false}, "notes_on_the_results": {"notes": ["The plasma frequency is 1.30 eV along b, 0.84 at 2° from a and 0.27 at 2° from the normal to the ab plane, with a root mean square of 0.90. On their own k-mesh, these sums have 0.23 states per eV and atom at the Fermi level.", "The resistivity times λ is 88.7 × 10⁻¹⁶ Ω m² along b, 124 along a and 1200 normal to the ab plane, with a harmonic mean of 149. A product of over 999 isn't given as a value, since it is only rough, and the k-mesh's noise can make it far too low.", "In this method it has few carriers, whose number rests on a slight overlap of the bands, so these figures are only rough.", "The remaining notes are on the crystal's structure and ground state.", "The magnetic order is undecided, since the lowest states are too close to rank with confidence. The spin density's absolute value adds up to 0.72 μB per formula unit, and the moments within atomic spheres, without their signs, to 0.11. Before it's relaxed, this state lies 5.6 meV per atom below the one without spin, and 5.7 on a finer k-mesh. DFT often gives a metal weak moments that the real one lacks, so this one's may not be real.", "The lowest ferrimagnetic state lies 0.3 meV per atom above this one, with the full k-points and before either is relaxed.", "The energy above the hull has no value, since the competing phases weren't searched for spins that no one atom holds, which could lower them too. The crystal's state without spin lies at least 117 meV per atom above the hull, by our list of measured and predicted phases in the same method, and perhaps much more."]}, "run_times": {"this_property": ["r²SCAN+rVV10 single point with band energies, 7 runs (20 atoms, 144 k-points, spin-polarised): from 70 s (bands at 43 k-points) to 14 min (bands at 637 k-points) on 16 vCPUs (Intel Xeon), summing to 34 min.", "BoltzTraP2, band interpolation and Boltzmann transport, 4 runs (20 atoms, 16 bands): from 4 s (43 irreducible k-points) to 13 s (637 irreducible k-points) on 4 vCPUs (AMD EPYC), summing to 26 s.", "Together these used 9.2 vCPU-hours."]}}